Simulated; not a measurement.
{"formula": "NbNiCu", "space_group": "Immm", "property": "orbital make-up of the electronic states", "method": {"name": "r²SCAN, with Löwdin's projections of the states", "program": "our DFT code", "known_error": "In our tests on 61 crystals, our DFT code and VASP agreed within 0.05 eV on a centre and 1 point on a share nine times in ten, but another choice of orbitals often changes a share by 10 to 60% of itself, and typically moves a centre by 0.1 eV, or by 0.3 for an early metal's d and 0.7 for a metal's p."}, "notes": ["Our DFT code projects the states on free atoms' orbitals, made orthogonal by Löwdin's method, and our own script averages over energy, so counts and shares are approximate.", "A shell's centre is the mean energy of the middle 80% of its filled states, over all its element's atoms, and its marks are the means around their 10% and 90% points. Its count includes its share of the bonds, so a formally empty shell has one too.", "Energies are from the Fermi level, and states are counted down to −12 eV, or −17 for Nb 4d. A shell may have gaps between its marks, so its centre is a mean and needn't be a level. Weight in a distant band can pull a mark far out, and the centre too.", "Densities of states are of both spins, and are converged to about 5%, except beside narrow peaks and in dips. Those at the Fermi level are averaged over about 0.1 eV, so beside a steep edge they take in its tail.", "The rest of the states lies in shells that aren't named, such as most elements' outer s, or in no orbital, as between the atoms. Most metals' empty p shells aren't projected on, so their neighbours' counts and shares take in part of that weight."], "values": {"filled_shells": {"Nb 4d": {"electrons_per_atom": 4.5, "centre_eV": -2.39, "lower_mark_eV": -4.9, "upper_mark_eV": -0.3}, "Ni 3d": {"electrons_per_atom": 8.8, "centre_eV": -1.69, "lower_mark_eV": -3.5, "upper_mark_eV": -0.6}, "Cu 3d": {"electrons_per_atom": 9.6, "centre_eV": -3.25, "lower_mark_eV": -4.3, "upper_mark_eV": -1.7}}, "states_at_the_fermi_level_per_eV_per_atom": 0.7, "mean_states_per_eV_per_atom_in_ranges_from_the_fermi_level": {"−1.5 to 0 eV": 1.63, "−0.3 to 0 eV": 0.98, "0 to 0.3 eV": 0.54, "0 to 1.5 eV": 0.41}, "shares_at_the_fermi_level_percent": {"Nb 4d": 50, "Ni 3d": 27, "Cu 3d": 6, "the rest": 17}, "states_at_the_fermi_level_per_eV_per_atom_of_its_element": {"Nb 4d": 1.05, "Ni 3d": 0.57, "Cu 3d": 0.12}}, "structure": {"cell": {"a": 4.171, "b": 5.217, "c": 7.245}, "sites": [["Nb", "4g", 0, 0.2523, 0], ["Ni", "4i", 0, 0, 0.3326], ["Cu", "4j", 0.5, 0, 0.1661]], "relaxed_in": "r²SCAN", "starting_structure": "a calculated one from the Alexandria database"}, "ground_state": {"method": "r²SCAN", "program": "our DFT code", "energy_above_hull_meV_per_atom": 55, "magnetic_order": "none"}, "notes_on_the_results": {"notes": ["Within 1.5 eV of the Fermi level the density of states, per eV and atom and averaged over about 0.1 eV, is highest (2.58) at −1.35 eV. It stays above half of that from −2.28 to −0.43 eV, which reaches beyond those 1.5 eV. Within 1.5 eV of the Fermi level it is lowest (0.30) at +0.75 eV."]}, "run_times": {"this_property": ["Our DFT code, r²SCAN single point with density of states (6 atoms, 11×11×11 k-mesh, 20×20×20 k-mesh for the density of states): 63 s on 16 vCPUs (Intel Xeon)."]}}